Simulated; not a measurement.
{"formula": "Ti7P4", "space_group": "C2/m", "property": "surface energy and work function", "of": {"face": "(1 0 0)", "termination": "Ti, with Ti at 0.13 Å and TiP at 0.38 Å beneath it as cut"}, "method": {"name": "r²SCAN on a slab", "program": "dft", "known_error": "In our r²SCAN tests on four faces of Fe and Ni, work functions were 0.25 to 1.0 eV too low, and Fe's mean surface energy matched measurement; other magnets' are untested."}, "notes": ["The slab was started in the crystal's magnetic order, and no other was tried at the face.", "The surface stress is rough: in our test on one face of a metal, it went from 0.8 to 1.9 N/m with the mesh and the thickness.", "The cut breaks 34.6 Ti–Ti (2.80 to 3.33 Å) and 21.6 Ti–P (2.45 to 2.82 Å) bonds per nm², for the two new faces together.", "The slab is bare and stoichiometric. A learned potential (PET-OMat) chose its cut and starting positions, from which r²SCAN relaxed it. A reconstruction may have been missed, and no other thickness was tried."], "caution": "The crystal's structure or ground state is in some doubt; see the notes after the results.", "values": {"surface_energy_J_per_m2": 2.14, "work_function_eV": 3.4, "tensile_surface_stress_averaged_over_directions_N_per_m": 0.9, "outer_atoms_move_out_from_slab_middle_A": {"Ti": -0.06}}, "structure": {"cell": {"a": 14.6, "b": 3.398, "c": 13.604, "beta": 104.76}, "sites": [["Ti", "2a", 0, 0, 0], ["Ti", "2d", 0, 0.5, 0.5], ["Ti", "4i", 0.0036, 0, 0.6631], ["Ti", "4i", 0.179, 0, 0.5416], ["Ti", "4i", 0.1964, 0, 0.3075], ["Ti", "4i", 0.2054, 0, 0.7941], ["Ti", "4i", 0.3396, 0, 0.0317], ["Ti", "4i", 0.4293, 0, 0.8301], ["P", "4i", 0.0616, 0, 0.8498], ["P", "4i", 0.1782, 0, 0.1097], ["P", "4i", 0.3697, 0, 0.3426], ["P", "4i", 0.3728, 0, 0.6042]], "relaxed_in": "r²SCAN", "starting_structure": "a calculated one from the Materials Project", "slab": {"atoms": 44, "thickness_A": 14.1, "surface_cell": {"a": 3.4, "b": 13.6, "gamma": 90.0}}}, "ground_state": {"method": "r²SCAN", "program": "dft", "energy_above_hull_meV_per_atom": 0, "magnetic_order": "ferromagnetic", "kind_of_order_is_decided_in_this_method": false}, "notes_on_the_results": {"notes": ["The remaining notes are on the crystal's structure and ground state.", "The magnetic order is undecided, since the lowest states are too close to rank with confidence. DFT often gives a metal weak moments that the real one lacks, so this one's may not be real."]}, "run_times": {"this_property": ["The learned potential PET-OMat, first guess at the structure, which DFT may not use (22 atoms): 14 s on 4 vCPUs (AMD EPYC).", "The learned potential PET-OMat, screening and relaxations of candidate slabs, 5 runs: from 58 s (at most 96 atoms, 1 face) to 5.0 min (at most 96 atoms, 12 faces) on 16 vCPUs (AMD EPYC), summing to 11 min.", "r²SCAN relaxation in a fixed cell, 4 runs (spin-polarised, cell with vacuum): from 91 s (22 atoms, 55 k-points, 4 steps) to 15 min (88 atoms, 22 k-points, 10 steps) on 16 vCPUs (AMD EPYC), summing to 25 min.", "r²SCAN single point, 12 runs (spin-polarised): from 2.1 min (22 atoms, 128 k-points, cell with vacuum) to 8.4 min (44 atoms, 320 k-points) on 16 vCPUs (AMD EPYC), summing to 62 min.", "Together these used 26 vCPU-hours.", "These runs were for 4 cuts of its faces together."]}}